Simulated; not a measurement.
{"property": "migration barrier of a dopant or an impurity", "host": "InGaZnO4", "host_structure": "ordered crystalline", "guest": "Sb", "defect": "interstitial Sb", "charge": 5, "unpaired_electrons": 0, "choice_of_charge": "A rough first look in r²SCAN tried the charges +5, +3, +1 and −1. This one was taken as the lowest of those over part of the gap. It needn't be the stable one at a given Fermi level.", "definition": "The highest point of the lowest path that was found on which the guest can travel without end in at least one direction, counted from the defect's lowest form (a form is a relaxed local minimum), at a fixed charge and spin. As for diffusion in equilibrium, the path needn't pass through that form, though a guest that starts there has to get out of it first. The guest may take a host atom's site while that atom stays beside it (within 3.3 Å for the lowest form, unless the path has a lower one, and about 4.6 Å on the way, or 0.3 Å more in the larger cell). It leaves out the energy to form the defect, and any trapping at others.", "method": "Plane-wave PAW DFT in our DFT code, on the host's r²SCAN lattice, with the supercell fixed and all atoms free. Forms were relaxed from many starts and joined by climbing-image elastic bands, in r²SCAN at 420 eV, in 84 sites with one mean-value k-point. The search then went on from its low forms and hops in 252 sites with one mean-value k-point. In all it took 218 relaxations and 210 bands in r²SCAN. r²SCAN's barrier is from single points on the deciding structures, at 520 eV with 2×2×2 k-points. HSE06's adds to each of those the change from r²SCAN to HSE06 in the 84-site cell, where both relaxed the forms and the bands. HSE06 had no search of its own. The barrier has no spin polarisation. Single points at 420 eV, with the searches' k-points, then tested the lowest form and the highest saddle against r²SCAN's triplet and, if that lay under 2.5 eV above, against a start with opposite spins. Warnings about magnetism can come from those. A charged cell has a uniform background, and no correction, which would nearly cancel in a barrier. There is no zero-point, thermal, spin–orbit or added dispersion term.", "known_errors": "Against measured barriers of interstitials, r²SCAN missed 13 in covalent semiconductors, mostly silicon, by 0.11 eV on average (at worst 0.75 too low); 5 of H, Li and He in TiO₂, SnO₂ and In₂O₃ by 0.42 eV on average (at worst 1.15 too low); and 10 loosely measured ones, most in nitrides, by 0.43 eV on average (at worst 1.15 too low). HSE06 did about as well. None was of a halogen or in HfO₂, ZrO₂ or Al₂O₃, and a measured barrier can include trapping or be along a harder direction. The search can miss a lower form or path. A second one, with other random starts and twice the effort, moved 3 of 97 barriers by over 0.1 eV. VASP, on the same structures, came within 0.02 eV of 18 r²SCAN barriers of closed-shell defects in hosts with a gap, on average, and 0.11 at worst.", "doubts": ["Some of these results are doubtful; see the notes after them."], "migration_barrier_eV": {"r2SCAN": 2.21, "HSE06": 2.08}, "r2SCAN_barrier_is_for_travel": "along [0 1 0]", "directions": {"about": "These are r²SCAN's as relaxed, and those by extent count from form A. Directions and planes are in the conventional cell, and stand for their equivalents, which together may span more dimensions than one path does. All but the lowest had a lighter search, and so are upper bounds.", "r2SCAN_barriers_by_extent_of_travel_eV": {"along [0 1 0]": 2.21, "within the (0 0 1) plane": 2.65, "in all three dimensions": 3.22}, "if_it_never_rests_on_a_host_site": {"r2SCAN_barrier_eV": 1.48, "from_a_form_whose_r2SCAN_energy_is_eV": 0.74, "which_is": "Sb 0.7 Å from a site of In, with a displaced In atom 3.1 Å from it. Nearest to the guest are 6 O at 1.98 to 2.13 Å."}}, "path": {"about": "Structures and energies here are r²SCAN's as relaxed, before the final single points, and energies count from form A. A letter stands for all of a form's copies by symmetry, and a hop may be taken either way. Up to five of the lowest forms are listed, with those on the path. Other atoms than those named may lie well off their sites.", "forms": {"A": {"r2SCAN_energy_eV": 0.0, "is": "Sb on a site of In, with a displaced In atom 3.0 Å from it. Nearest to the guest are 6 O at 1.99 to 2.02 Å."}, "B": {"r2SCAN_energy_eV": 0.25, "is": "Sb 0.3 Å from a site of In, with a displaced In atom 3.0 Å from it. Nearest to the guest are 6 O at 1.97 to 2.05 Å."}, "C": {"r2SCAN_energy_eV": 0.48, "is": "Sb on a site of Ga, with a displaced Ga atom 3.1 Å from it. Nearest to the guest are 5 O at 1.89 to 2.01 Å."}, "D": {"r2SCAN_energy_eV": 0.74, "is": "Sb 0.7 Å from a site of In, with a displaced In atom 3.1 Å from it. Nearest to the guest are 6 O at 1.98 to 2.13 Å."}, "E": {"r2SCAN_energy_eV": 0.78, "is": "Sb on a site of Ga, with a displaced Ga atom 2.9 Å from it. Nearest to the guest are 5 O at 1.89 to 2.01 Å."}, "F": {"r2SCAN_energy_eV": 1.06, "is": "Sb between the sites. Nearest to the guest are 6 O at 1.93 to 2.12 Å."}, "G": {"r2SCAN_energy_eV": 1.29, "is": "Sb between the sites, with a displaced In atom 2.9 Å from it. Nearest to the guest are 6 O at 1.93 to 2.12 Å."}, "H": {"r2SCAN_energy_eV": 1.44, "is": "Sb between the sites, with a displaced In atom 2.9 Å from it. Nearest to the guest are 6 O at 1.93 to 2.12 Å."}, "I": {"r2SCAN_energy_eV": 1.64, "is": "Sb between the sites, with a displaced In atom 2.9 Å from it. Nearest to the guest are 5 O at 1.91 to 2.01 Å."}}, "hops": [{"hop": 1, "between": ["I", "A"], "largest_moves": "In by 1.1 Å and Sb by 0.9 Å", "r2SCAN_energies_along_it_eV": [1.64, 1.62, 1.57, 1.47, 1.23, 0.52, 0.28, 0.06, 0.0]}, {"hop": 2, "between": ["H", "I"], "largest_moves": "O by 0.6 Å", "r2SCAN_energies_along_it_eV": [1.44, 1.48, 1.6, 1.65, 1.64]}, {"hop": 3, "between": ["F", "H"], "largest_moves": "Sb by 1.2 Å and In by 1.1 Å", "r2SCAN_energies_along_it_eV": [1.06, 1.16, 1.35, 1.49, 1.95, 1.99, 1.52, 1.44]}, {"hop": 4, "between": ["F", "G"], "largest_moves": "Sb by 1.2 Å and In by 1.0 Å", "r2SCAN_energies_along_it_eV": [1.06, 1.18, 1.32, 1.61, 1.7, 1.33, 1.29]}, {"hop": 5, "between": ["D", "G"], "largest_moves": "In by 1.1 Å, O by 0.9 Å and Sb by 0.8 Å", "r2SCAN_energies_along_it_eV": [0.74, 0.83, 1.31, 1.48, 1.51, 1.29]}, {"hop": 6, "between": ["D", "D"], "largest_moves": "In by 3.4 Å", "r2SCAN_energies_along_it_eV": [0.74, 1.03, 1.52, 2.07, 2.21, 2.17, 1.89, 1.4, 0.89, 0.74], "is_the_highest": true}], "a_sequence_of_hops_that_repeats": [1, 2, 3, 4, 5, 6, 5, 4, 3, 2, 1], "at_the_highest_saddle": "Nearest to the guest are 4 O at 1.95 to 1.97 Å and 2 O at 2.18 Å.", "in_HSE06": "Its value is from another path than this one, which comes close in r²SCAN."}, "r2SCAN_as_relaxed_by_sites_in_the_supercell_eV": {"84": 1.97, "252": 2.21, "84, for the larger cell's form and saddle": 2.01}, "structures": {"about": "The cells are the host's r²SCAN ones. The atoms are those within 4.5 Å of the guest, in Å from it, as r²SCAN relaxed them. The saddle needn't lie beside the lowest form.", "space_group": "P2/m (10)", "conventional_cell_ang": [[5.758, 0.0, 0.0], [0.0, 3.296, 0.0], [-2.003, 0.0, 8.598]], "supercell_ang": [[7.76, 9.887, -8.598], [7.76, -9.887, -8.598], [-9.513, 9.887, -8.598]], "lowest_form": ["Sb 0.00 0.00 0.00", "O -0.82 -1.54 -0.96", "O -0.82 1.54 -0.96", "O 1.76 0.00 -0.93", "O -1.64 0.00 1.15", "O 0.89 -1.42 1.14", "O 0.89 1.42 1.14", "In 2.26 0.00 1.93", "O 0.07 0.00 -3.13", "In -2.81 -1.68 0.23", "In -2.81 1.68 0.23", "In 0.14 -3.32 0.24", "In 0.14 3.32 0.24", "Ga -0.85 -1.66 -2.95", "Ga -0.85 1.66 -2.95", "O 0.27 0.00 3.50", "Zn 2.09 0.00 -2.92", "In 3.18 1.74 -0.45", "In 3.18 -1.74 -0.45", "Zn -1.76 0.00 3.20", "O -3.70 0.00 -0.75", "O -1.75 -3.25 1.20", "O -1.75 3.26 1.20", "O 3.88 0.00 0.72", "O 1.95 -3.38 -0.85", "O 1.95 3.38 -0.85", "Ga 1.00 -1.72 3.75", "Ga 1.00 1.72 3.75", "O -2.70 -1.67 -3.11", "O -2.70 1.67 -3.11", "O 0.06 -3.31 -3.04", "O 0.06 3.31 -3.04"], "highest_saddle": ["Sb 0.00 0.00 0.00", "O -1.93 0.00 0.29", "O 1.27 1.49 0.09", "O 1.27 -1.49 0.09", "O 0.03 0.00 1.97", "O -0.63 1.36 -1.59", "O -0.63 -1.36 -1.58", "In 0.32 0.00 -2.76", "Ga -1.91 0.00 2.28", "Zn 1.30 -1.77 2.11", "Zn 1.30 1.77 2.11", "O 2.32 0.00 -2.38", "In -2.74 1.69 -1.04", "In -2.74 -1.69 -1.04", "In 0.28 3.32 -1.07", "In 0.28 -3.32 -1.07", "O -1.65 3.23 0.07", "O -1.65 -3.23 0.07", "In 3.22 1.63 -1.06", "In 3.22 -1.63 -1.06", "O -2.67 1.70 2.30", "O -2.67 -1.70 2.30", "O 0.16 -3.32 2.31", "O 0.16 3.32 2.31", "O 4.08 0.00 0.05", "O -3.56 0.00 -2.12", "Ga -1.70 3.32 2.03", "Ga -1.70 -3.32 2.03", "O 3.24 1.66 2.21", "O 3.24 -1.66 2.21", "O 2.21 3.20 -2.10", "O 2.21 -3.20 -2.10", "O -1.62 0.00 4.18"]}, "notes_on_the_results": {"doubts": ["In r²SCAN a form with the displaced host atom further from the guest, or the host further rearranged, lies up to 0.8 eV below the lowest compact form. It isn't the zero here, so the barrier may be too low by that much, or the defect may break up before it travels.", "The lowest form's or the saddle's largest moves, in the smaller cell and then in HSE06, add up to over 0.8 Å, so HSE06's value is less sure."]}, "warnings_in_any_run_including_those_set_aside": {"cutoff_below_recommended": "The cutoff of 420 eV is below the recommended 500 eV.", "neb_end_point": "The first end point is at least 0.344 eV higher than another geometry on the same side of the energy maximum, so the barrier from this end point is underestimated.", "barrier_in_doubt": "The path is highest at an end point, so it has no barrier, to the accuracy of force_tolerance.", "lost_moment": "An atom or the cell lost its initial magnetic moment."}, "run_times": ["a first look at one charge, with several r²SCAN relaxations side by side, in our DFT code (85 atoms): 186 s on 16 vCPUs (AMD EPYC).", "a stretch of the search, which is many r²SCAN relaxations and elastic bands, in our DFT code, 8 runs (85 to 253 atoms): 3,271 to 6,555 s each on 16 vCPUs (AMD EPYC).", "r²SCAN single point, in our DFT code, 2 runs (85 atoms): 20 to 24 s each on 16 vCPUs (AMD EPYC).", "r²SCAN single point, at the higher cutoff and on the finer mesh, in our DFT code, 4 runs (253 atoms): 290 to 404 s each on 16 vCPUs (AMD EPYC).", "relaxations in r²SCAN and then in HSE06, in our DFT code (85 atoms): 94 s on 16 vCPUs (AMD EPYC).", "elastic bands in r²SCAN and then in HSE06, with their ends' relaxations, in our DFT code, 3 runs (85 atoms): 531 to 932 s each on 16 vCPUs (AMD EPYC).", "HSE06 single point, in our DFT code (85 atoms): 63 s on 16 vCPUs (AMD EPYC).", "r²SCAN single points that test a closed shell against spin-polarised states, in our DFT code (253 atoms): 606 s on 16 vCPUs (AMD EPYC).", "r²SCAN and HSE06 single points that test a closed shell against spin-polarised states, in our DFT code, 2 runs (85 atoms): 335 to 349 s each on 16 vCPUs (AMD EPYC)."]}